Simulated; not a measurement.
{"formula": "NiNSe", "space_group": "P2_1/c", "property": "relaxed structure and formation energy", "method": {"name": "r²SCAN+rVV10", "program": "dft", "known_error": "On layered crystals in our tests, it missed measured formation enthalpies by 0.08 eV per atom and volumes by 1.9% on average. Its competing phases and elements may have used any of our builds. Put on one zero, their energies agreed within 0.13 meV per atom in nine of ten, but about one magnetic run in fifty ended in another state."}, "notes": ["The hull is built from a list of measured and predicted phases of these elements, in the same method. Most of those were relaxed by a learned potential and then loosely by DFT, which in a few left the potential's cell as it was.", "In our tests the cohesive energies of 22 transition metals missed by 0.4 eV per atom on average, and a compound carries its elements' errors in proportion.", "The states at the Fermi level are averaged over about 0.1 eV.", "Our list of phases has no other structure of this formula, so none was compared."], "values": {"formation_energy_eV_per_atom": -0.125, "energy_above_hull_meV_per_atom": 130, "cohesive_energy_eV_per_atom": 4.26, "band_gap_eV": 0.0, "states_at_fermi_level_per_eV_per_atom": 0.41, "unenhanced_sommerfeld_coefficient_mJ_per_K2_per_mol_of_atoms": 0.97, "density_g_per_cm3": 4.85, "volume_Å3_per_atom": 17.31, "magnetic_order": "none", "dimensions_of_bonding": 2, "is_polar": false, "nearest_neighbours_Å": {"N–N": 1.09, "Ni–Se": 2.35}, "neighbours": {"Ni": "5 Se (1 at 2.35 and 4 at 2.45 Å) and 4 Ni (2 at 2.69 and 2 at 2.70 Å)", "N": "1 N at 1.09 Å", "Se": "5 Ni (1 at 2.35 and 4 at 2.45 Å)"}, "lowest_mixture_of_other_formulas": [{"formula": "NiSe", "space_group": "P6_3/mmc", "share_of_atoms": 0.667, "formation_energy_eV_per_atom": -0.36, "structure_is_from": "the Materials Project"}, {"formula": "N2", "space_group": "P4_2/mnm", "share_of_atoms": 0.333, "formation_energy_eV_per_atom": -0.047, "structure_is_from": "the Materials Project"}], "energy_above_that_mixture_meV_per_atom": 130}, "structure": {"cell": {"a": 10.085, "b": 3.227, "c": 6.411, "beta": 95.3}, "sites": [["Ni", "4e", 0.072, 0.2499, 0.3856], ["N", "4e", 0.4581, 0.057, 0.4474], ["Se", "4e", 0.1618, 0.7501, 0.1488]], "relaxed_in": "r²SCAN+rVV10", "before_relaxation": {"source": "a calculated one from the Alexandria database", "space_group": "P2_1/c", "cell": {"a": 11.126, "b": 3.25, "c": 6.426, "beta": 98.1}, "sites": [["Ni", "4e", 0.0646, 0.2498, 0.3913], ["N", "4e", 0.4518, 0.0419, 0.4728], ["Se", "4e", 0.1513, 0.7498, 0.1628]]}}, "notes_on_the_results": {"notes": ["DFT reaches this structure both by itself and after a learned potential has taken the relaxation's first steps. No distortion of lower symmetry was looked for, except any that an order of spins or orbitals brings, so the crystal may be unstable against one.", "Through its 5 Se, Ni shares edges with 8 Ni, and corners with 4 Ni (Ni–Se–Ni 137°). That count leaves out N.", "The strongest bonds, judged by their lengths, form layers and separate N₂ groups, and the shortest contact between those is N–N at 3.04 Å. That joins two of one kind of part, and not parts of different kinds.", "The formation energy is relative to ferromagnetic fcc Ni, N₂ molecules and trigonal Se.", "No lower state came from starting with parallel or opposed spins."]}, "run_times": {"relaxation_and_ground_state": ["The learned potential PET-OMat, first guess at the structure, which DFT may not use (12 atoms): 10 s on 4 vCPUs (Intel Xeon).", "r²SCAN+rVV10 single point, 2 runs (12 atoms, spin-polarised): 14 s (36 k-points) and 20 s (40 k-points) on 4 vCPUs.", "r²SCAN+rVV10 single point, 10 runs (light settings): from 8 s (12 atoms, 216 k-points) to 30 s (24 atoms, 108 k-points, spin-polarised) on 16 vCPUs (AMD EPYC), summing to 2.7 min.", "r²SCAN+rVV10 relaxation, 6 runs (12 atoms): from 13 s (72 k-points, 7 steps) to 24 s (180 k-points, 10 steps) on 16 vCPUs (AMD EPYC), summing to 2.0 min.", "r²SCAN+rVV10 single point with band energies (12 atoms, 216 k-points, bands at 310 k-points): 25 s on 16 vCPUs (AMD EPYC).", "Together these used 84 vCPU-minutes."]}}